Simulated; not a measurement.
{"formula": "Ba3Pd4Bi2", "space_group": "C2/m", "property": "optical response and colour of a metal", "method": {"name": "r²SCAN+rVV10", "program": "dft", "known_error": "In our tests on 21 metals, its reflectance near 633 nm missed the measured one by 4 percentage points in the median, but by 19 to 28 in copper, TiN and AuAl₂, and in an earlier test by 38 in VN."}, "notes": ["The spectrum is that of independent particles, without local fields or spin–orbit coupling. The free electrons' damping isn't calculated, but taken as 0.1 eV. The transitions between bands are smeared by 0.1 eV, and their lifetimes, which would smooth peaks and dips, are left out.", "A reflectance is a flat surface's at normal incidence, and the colour is that of its mirror reflection in daylight. They and ε are means over polarisations. The film is free-standing and has that mean ε, and the sunlight is AM1.5G. The sphere is far smaller than the wavelength, and a value for a range is a mean over photon energy.", "The lowest plasmon is taken as the first energy at which ε₁ rises through zero with an ε₂ under 2, or under 5 if that zero is sharp. The strongest peak of energy loss can lie far higher. Over 8 eV ε₁ often grazes zero, so the plasmon can be many eV wide, and another zero could have counted. Its energy hasn't been tested against measurement."], "values": {"unscreened_plasma_energy_of_free_electrons_eV": 2.79, "least_unscreened_plasma_energy_over_polarisations_eV": 0.47, "polarisation_of_plasmon_and_onset": "in the direction in which the crystal conducts best", "lowest_plasmon_eV": 9.86, "interband_onset_eV": null, "reflectance_percent": {"450 nm": 40, "550 nm": 43, "633 nm": 44, "650 nm": 44}, "permittivity_at_633_nm": {"ε1": 3.4, "ε2": 13}, "interband_ε2": {"0.5 eV": 11, "0.75 eV": 17, "1 eV": 20, "1.25 eV": 19, "1.5 eV": 15, "2 eV": 12, "3 eV": 9.4, "5 eV": 7.0}, "colour_CIELAB": {"L*": 72, "a*": -1, "b*": 3, "C*": 4}, "sunlight_absorbed_by_an_opaque_piece_percent": 53, "daylight_through_a_10_nm_film_percent": 36, "width_of_hyperbolic_range_eV": 0.26, "absorption_of_a_small_sphere_in_water_um2_per_um3": {"400 to 700 nm": 18, "700 to 1350 nm": 6.2}, "mean_interband_ε2_from_800_to_2500_nm": 17}, "structure": {"cell": {"a": 11.415, "b": 4.82, "c": 9.153, "beta": 97.69}, "sites": [["Ba", "2a", 0, 0, 0], ["Ba", "4i", 0.3693, 0, 0.6182], ["Pd", "4i", 0.0777, 0, 0.6284], ["Pd", "4i", 0.2507, 0, 0.9144], ["Bi", "4i", 0.332, 0, 0.2156]], "relaxed_in": "r²SCAN+rVV10", "starting_structure": "a calculated one from the Alexandria database"}, "ground_state": {"method": "r²SCAN+rVV10", "program": "dft", "energy_above_hull_meV_per_atom": 50, "magnetic_order": "none"}, "notes_on_the_results": {"notes": ["The free electrons' plasma energy is 2.79 eV (4.1 along b, 2.5 at 35° from c and 0.5 at 27° from a). The plasmon is given for light polarised in the direction in which the crystal conducts best. That polarisation's ε₁ first rises through zero at 0.91 eV, but with an ε₂ of 23 that is too damped to count as a plasmon. The lowest zero that is sharp, or has little loss, is the plasmon at 9.86 eV.", "Up to 8 eV, the mean ε₂ of the transitions between bands has a local peak of 21 at 1.1 eV. For light polarised in the direction in which the crystal conducts best, the ε₂ of the transitions between bands is already over 1 at 0.3 eV, the lowest energy that is looked at, so no onset is given. A clear window, in which it stays under 1 just above the plasmon, is looked for only where the plasmon lies under 5 eV.", "At 633 nm, by axis, ε is −1.7 + 17i at 24° from c, 0.65 + 11i along b and 11 + 9.3i at 17° from a. Depending on the polarisation, the reflectance runs from 37 to 53%, a contrast of 16 points.", "The absorption of a small sphere of it in water has no strong, clear peak between 0.5 and 5 eV, but rises to 65 μm² per μm³ by 5 eV. The sphere's plasmon needs ε₁ near −3.5 and a small ε₂.", "From 0.3 eV, the lowest energy that is looked at, to 0.56 eV the crystal is hyperbolic: ε₁ is negative for one polarisation and positive for another, and in both larger in size than ε₂. The loss matters least at 0.36 eV, where ε is −102 + 50i along b and 16 + 2.4i at 33° from a. Its upper end is set by the negative ε₁, and just beyond it ε is −25 + 26i along b."]}, "run_times": {"this_property": ["r²SCAN+rVV10 single point with independent-particle optics (9 atoms, 240 k-points, 171 bands, k·p interpolation between the k-points): 67 s on 16 vCPUs (AMD EPYC)."]}}